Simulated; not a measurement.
{"formula": "AlP", "space_group": "F-43m", "property": "an insulator's gap by GW with its levels iterated, and r²SCAN's screening held", "method": {"name": "evGW₀, starting from the crystal as relaxed in r²SCAN", "program": "VASP 6.6.1; our DFT code", "as_run": ["evGW₀, by VASP on top of our DFT code's G₀W₀, on the structure that r²SCAN relaxed in our DFT code, without spin–orbit coupling or phonons. The levels in G are iterated, while the orbitals and the screening stay r²SCAN's."], "by_quantity": ["band gap, least direct gap: evGW₀"], "in_general": "The quasiparticle levels are put back into the Green's function until they reproduce themselves, while the orbitals and the screening stay r²SCAN's. That suits s and p semiconductors, and fails where r²SCAN's bands are poor. Spin–orbit coupling and phonons are left out. On nine simple solids it missed measured gaps, with phonons' effect removed, by 0.1 eV on average and 0.4 at worst. Our DFT code calculates the first step and VASP the further cycles. Our own scripts extrapolate the first step in plane waves and k-points, add the cycles' change, and interpolate onto denser bands."}, "notes": ["evGW₀, by VASP on top of our DFT code's G₀W₀, on the structure that r²SCAN relaxed in our DFT code, without spin–orbit coupling or phonons. The levels in G are iterated, while the orbitals and the screening stay r²SCAN's.", "Convergence: the first step is our DFT code's, extrapolated in its k-mesh and basis. What the cycles add to it is VASP's, on 64 k-points with the screening cut off at 100 eV. The numerical error is about ±0.10 eV, its largest part from the first step's extrapolations."], "values": {"band_gap_by_evGW₀_in_eV": 2.82, "least_direct_gap_by_evGW₀_in_eV": 4.59}, "structure": {"cell": {"a": 5.479}, "sites": [["Al", "4a", 0, 0, 0], ["P", "4c", 0.25, 0.25, 0.25]], "relaxed_in": "r²SCAN", "starting_structure": "a measured one from the Crystallography Open Database"}, "notes_on_the_results": {"notes": ["Band gap by evGW₀: 2.82 eV, indirect, from Γ to X. The least direct gap is 4.59 eV, at Γ.", "Between the two edge states r²SCAN gives a gap of 1.93 eV, one step of GW from it gives 2.72 and evGW₀ gives 2.82.", "One step keeps only the share Z of the correction, 0.77 at the top and 0.80 at the bottom, and iterating the levels restores part of the rest."], "on_the_method": {"caveats": ["The numerical error is about ±0.10 eV, its largest part from the first step's extrapolations."], "uncertainty_of_the_calculation": {"band gap": "0.1 eV"}}}, "run_times": {"this_calculation": ["Our DFT code, G₀W₀@r²SCAN quasiparticle energies with their ground state, 6 runs (2 atoms): from 2 s (2×2×2 k-mesh, 97 bands, 100 eV screening cutoff) to 2.3 min (2×2×2 k-mesh, 1,380 bands, 600 eV screening cutoff) on 4 vCPUs, summing to 3.3 min.", "Our DFT code, r²SCAN single point with band energies (2 atoms, 6×6×6 k-mesh, bands at 9 k-points): 1 s on 4 vCPUs (AMD EPYC 9R45)."]}}